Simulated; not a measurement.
{"title": "A matched pair for the selective deposition of Al₂O₃: AlEt₃, with aniline as the inhibitor, on W(110) and on SiO₂", "precursor": "AlEt₃ [triethylaluminium]", "inhibitor": "aniline", "co-reactant": "H₂O [water]", "series": ["Selective deposition: AlEt₃ [triethylaluminium], after aniline, on two surfaces. The first is each member in turn, and the second is amorphous SiO₂ with 4.1 OH per nm²", "Selective deposition: each precursor, after aniline, on two surfaces. The first is bare W(110), and the second is amorphous SiO₂ with 4.1 OH per nm²"], "method": "Plane-wave PAW DFT, on periodic slabs. Learned potentials quenched any glass and proposed the poses and paths, and r²SCAN+rVV10 refined the lowest, so it gives the structures, bond lengths and charges. The other functionals' energies are single points on those structures, with hybrids only where the slab has a gap. A lower pose or path may exist, and only a few sorts of first reaction were searched. On a layer those were up to three sorts at what is left of the surface, and one attack on the inhibitor.", "known_errors": "Such calculations failed our test of whether they predict a measured selectivity. A kinetic rule, which we fixed beforehand, turned their energies into a call of growth on one surface, on the other, or with no selectivity. It was right for 22 of 50 published cases (44%), where always saying “no selectivity” is right for 25. Of the 25 selective cases it got 6 and had 3 backwards, and it called 9 of the other 25 selective. Where all the functionals agreed it was right for 19 of 38. On 24 further cases it got 11, as does that same guess. This tests the slabs, the energies and that rule together, and says nothing of any one energy's accuracy. The simpler comparisons of rates that are given here weren't tested themselves, and neither they nor the methods' agreement should be read as a forecast of whether or where a film grows. Each surface is one small, ideal patch, which is taken to stay as it is. A rate is that of the most reactive site that was found, however scarce, so a face with few such sites can seem as reactive as one with many. Steps, grain boundaries, dirt, later reactions, the precursor's decomposition in the gas and the growth of nuclei are left out, so a ratio of first steps' rates isn't a film's selectivity. This method's transition states missed our check against measurements: r²SCAN+rVV10 put 18 of 19, mostly of small molecules on silicon and metals, lower against the gas than experiments do, and was off by 0.38 eV on average (76% of their mean size, or 3.7 decades in a rate at 250 °C), and rev-vdW-DF2 by 0.30 eV (59%). A second check judged r²SCAN+rVV10's mean errors by pass marks that we fixed beforehand. Its measurements are mostly of small molecules, and its desorptions mostly of weakly bound ones, near 200 K. The 55 free-energy barriers to desorption from metals were 22% off, mostly too high, which passes, but is no better than guessing one value for all (rev-vdW-DF2 was 30% off, mostly too low, and misses). Without Au and Ag r²SCAN+rVV10's error is 32%, which would miss. The 31 on bare oxides and graphite were 18% off, which passes (rev-vdW-DF2 was 29% off, and misses). The 20 prefactors of desorption were 1.5 decades off, mostly too high, which only just passes, but is no better than guessing one value for all. The 16 free-energy barriers to a first reaction on metals were 26% off, mostly too low, which misses (rev-vdW-DF2 was 26% off, mostly too low, and misses). The 14 free-energy barriers to a layer's decomposition on metals were 51% off, mostly too high, which misses, and is no better than guessing one value for all (rev-vdW-DF2 was 50% off, and misses). The worst was four times too high, in a perfect layer that left its fragments no free site, and 3 more layers gave no value. The 10 chances that a precursor reacts at a collision were 4.2 decades off, too high in 8, which misses, and is no better than guessing one value for all (rev-vdW-DF2 was 4.0 decades off, too high in 8, and misses). About half of those references are our estimates from the dose that saturates a face, whereas the calculation is for its best site. The 12 chances that H₂ or CH₄ reacts at a collision with a metal were 1.6 decades off, too high in 12, which passes (rev-vdW-DF2 was 1.0 decades off, too high in 10, and passes). The 43 full layers' densities were 27% off, which misses. On metals the outcome was right for 42 of 43 molecules that react on heating, and 18 of 27 that leave whole, which misses. Another 5 of its slowest cases hadn't ended. No rate was checked for a precursor of Mo, Ru or Hf, on a native oxide, or for any precursor on a layer. The SiO₂ slab isn't in its lowest form. The values here count from the slab as it was prepared, unless they say otherwise.", "definitions": "Energies are electronic ones, in eV, with no zero-point term. A binding energy, a top and a reaction energy count from the surface and the molecule apart, and are negative where they lie lower. A reaction's top is its highest saddle, or what stands in for one, and its products may lie higher still. Its barrier is that top above the whole molecule's bound state, as it's given. No barrier was searched between that state and the gas or a path's start, so the desorption barrier is taken as the binding's size. A reaction's values are those of the site where its path was followed, and its product may lie lower at another. A table of the fastest reaction's rates takes each method's own fastest at each temperature. But on a layer each reaction's way in from the gas was followed too, and gives the top where it's the harder step. A layer's loss counts from the intact layer, with any co-reactant apart. It's that of one of the better-held molecules, so a weaker one may go sooner, and the last ones later. A method that has no value for it is given r²SCAN+rVV10's in the fates. Those and the uptakes are a freshly dosed layer's, before any co-reactant. A star marks what is bound to the surface, and ·H a molecule or ligand that has taken up a hydrogen.", "rates": {"about": "Rates are by transition-state theory, from each named method's energies on r²SCAN+rVV10's structures, with a value for each temperature. The spread is the range of the methods' logarithms. rev-vdW-DF2 and optB88-vdW are close kin, so their agreement shows little. Gases are ideal, with their translation, rigid rotation, symmetry number and spin. Calculated vibrations are r²SCAN+rVV10's harmonic ones, of the whole molecule and of the surface's light atoms that it engages. A small imaginary one counts as real, and any under 50 cm⁻¹ is raised to that. Estimated vibrations come from a rule of ours, which turns a gas's rigid motions into soft vibrations and is fitted to calculated ones, so their prefactors are only typical ones. On 919 calculated states, most of them outside that fit, it misses the free energy's thermal part by 12% on average (about 13-fold in a rate at 280 °C), and by far more with bulky ligands, so it's shifted to match a like calculated state where there is one. For a bulky precursor that is bonded or reacting on an insulator's layer, that shift instead comes from fits of ours to how tightly its structure is held, made on about 4,000 calculated states. With each face left out in turn, they miss those states' thermal part by 5% on average (about threefold in a rate at 250 °C). They're less sure in the most crowded states, and at a top that is no saddle. On a conductor's layer the same fits are used, and are less sure, since they were made on insulators. They're corrected there by half of their mean miss on the clean face, for that precursor or else for others. Every site is taken to cover 0.2 nm², to match the calculated one, to ignore its neighbours and to trap each molecule that strikes it while it's empty. Desorption follows from that by detailed balance. “At once” marks a constant over kT/h, about 10¹³ s⁻¹, where this theory fails and no spread is given. A reaction's rate is how fast an unreacted site is converted for good, if that were its only reaction. A product can fall back until its by-product leaves, or until a further step uses it up, which is assumed to take a second. Only the time that a site spends unreacted is counted, so a rate can exceed that step's. A layer's group that leaves as a molecule counts as lost only once it's in the gas. An H atom that splits off an arriving molecule on a metal is assumed not to return. The rate includes the wait for a molecule, so it can't exceed the collisions, and methods that all reach that limit may still differ on the barrier. Tunnelling, other conformers and a weakly bound molecule's free gliding are left out, so the spread isn't the whole error. These are single steps on an ideal face, and not rates of growth.", "celsius": [150, 250, 350], "pressures_Pa": {"precursor": 10, "inhibitor": 100, "co-reactant": 100}}, "surfaces": {"W(110)": {"is": "bare W(110)", "work_function_eV": {"r²SCAN+rVV10": 4.99}}, "SiO₂": {"is": "amorphous SiO₂ with 4.1 OH per nm²", "note": "This is one patch of 1.5 nm² of one glass, whose sites differ from each other and from other patches'. It has strained small rings, and hollows about 5 Å deep.", "slab's_band_edges_from_the_vacuum_eV": {"r²SCAN+rVV10": {"highest_filled": -8.15, "lowest_empty": -1.93}, "HSE06-D3(BJ)": {"highest_filled": -9.09, "lowest_empty": -1.75}}}}, "precursor_on_the_clean_surfaces": {"W(110)": {"cell": "1.13 nm², 64 atoms before the gas, 3×3 k-points and 510 eV", "whole_molecule": {"held_by": "3 bonds between its Al and the face's W and 2 bonds between its C and the face's W", "shortest_distances_Å": {"its Al to the face's W": 2.63, "its C to the face's W": 2.44}, "its_most_stretched_bond": "Al–C, by 10%", "bader_charge_of_the_bound_molecule_e": 0.04, "binding_energy_eV": {"r²SCAN+rVV10": -2.74, "rev-vdW-DF2": -2.25, "optB88-vdW": -2.13, "spread": "0.61 eV (22%)"}, "vibrations": "calculated", "desorption": {"log10_prefactor_per_second_at_250_C": 20.1, "log10_rate_constant_per_second": {"r²SCAN+rVV10": [-12.6, -6.3, -2.1], "rev-vdW-DF2": [-6.8, -1.6, 1.8], "optB88-vdW": [-5.3, -0.4, 2.8], "spread": [7.3, 5.9, 4.9]}}}, "fastest_reaction_by_r²SCAN+rVV10_at_250_C": {"equation": "AlEt₃ → C₆H₁₄Al* + H*, by C–H scission", "doubts": ["Some of these results are doubtful; see the notes after them."], "sort": "scission of one of its C–H bonds", "lengths_at_its_top_Å": {"C–H, parting": 1.61}, "bader_charge_of_the_gas's_atoms_at_its_end_e": -0.88, "barrier_eV": {"r²SCAN+rVV10": 0.36, "rev-vdW-DF2": 0.34, "optB88-vdW": 0.39, "spread": "0.05 eV (14%)"}, "top_eV": {"r²SCAN+rVV10": -2.38, "rev-vdW-DF2": -1.91, "optB88-vdW": -1.74, "spread": "0.64 eV (27%)"}, "reaction_energy_eV": {"r²SCAN+rVV10": -3.72, "rev-vdW-DF2": -3.15, "optB88-vdW": -2.92, "spread": "0.80 eV (22%)"}, "vibrations": "calculated and estimated", "log10_prefactor_per_second_at_250_C": 12.7, "notes_on_the_results": {"doubts": ["Another proposed path, which might be lower, came to nothing in DFT.", "Its reaction energy is that of a lower form of the product, to which no way was calculated."]}}, "log10_rate_of_the_fastest_reaction_per_site_per_second": {"r²SCAN+rVV10": [4.4, 4.3, 4.3], "rev-vdW-DF2": [4.4, 4.3, 4.3], "optB88-vdW": [4.4, 4.3, 4.3], "spread": [0.0, 0.0, 0.0]}, "other_reactions": [{"equation": "AlEt₃ → AlEt₂* + Et*", "doubts": ["Some of these results are doubtful; see the notes after them."], "r²SCAN+rVV10": {"top_eV": -2.72, "reaction_energy_eV": -3.36}, "notes_on_the_results": {"doubts": ["Another proposed path, which might be lower, came to nothing in DFT.", "Its saddle is very loose, or another motion's."]}}]}, "SiO₂": {"cell": "1.45 nm², 101 atoms before the gas, 1×1 k-points and 540 eV", "whole_molecule": {"held_by": "1 bond between its Al and the face's O", "shortest_distances_Å": {"its Al to the face's O": 1.97}, "bader_charge_of_the_bound_molecule_e": 0.06, "binding_energy_eV": {"r²SCAN+rVV10": -1.25, "rev-vdW-DF2": -1.03, "optB88-vdW": -1.23, "HSE06-D3(BJ)": -1.24, "ωB97M-V": -1.19, "spread": "0.22 eV (18%)"}, "vibrations": "calculated", "desorption": {"log10_prefactor_per_second_at_250_C": 19.8, "log10_rate_constant_per_second": {"r²SCAN+rVV10": [6.0, 8.6, 10.4], "rev-vdW-DF2": [8.5, 10.7, 12.1], "optB88-vdW": [6.2, 8.8, 10.6], "HSE06-D3(BJ)": [6.1, 8.7, 10.5], "ωB97M-V": [6.7, 9.2, 10.9], "spread": [2.5, 2.1, 1.7]}}}, "fastest_reaction_by_r²SCAN+rVV10_at_250_C": {"equation": "O–H* + AlEt₃ → O–AlEt₂* + C₂H₆", "sort": "exchange of its Et with the face's O–H", "lengths_at_its_top_Å": {"O–H, parting": 1.13, "Al–C, parting": 2.09, "H–C, forming": 1.54, "Al–O, forming": 2.93}, "barrier_eV": {"r²SCAN+rVV10": 0.23, "rev-vdW-DF2": 0.15, "optB88-vdW": 0.12, "HSE06-D3(BJ)": 0.23, "ωB97M-V": 0.31, "spread": "0.19 eV (83%)"}, "top_eV": {"r²SCAN+rVV10": -1.02, "rev-vdW-DF2": -0.88, "optB88-vdW": -1.11, "HSE06-D3(BJ)": -1.01, "ωB97M-V": -0.88, "spread": "0.23 eV (23%)"}, "reaction_energy_with_the_by_product_in_the_gas_eV": {"r²SCAN+rVV10": -2.68, "rev-vdW-DF2": -2.56, "optB88-vdW": -2.77, "HSE06-D3(BJ)": -2.71, "ωB97M-V": -2.66, "spread": "0.21 eV (8%)"}, "the_same_with_the_product_settled_to_a_lower_form_which_the_rates_do_not_use_eV": {"r²SCAN+rVV10": -2.95, "rev-vdW-DF2": -2.71, "optB88-vdW": -2.92, "HSE06-D3(BJ)": -2.88, "ωB97M-V": -2.91, "spread": "0.24 eV (8%)"}, "desorption_barrier_of_the_by_product_eV": {"r²SCAN+rVV10": 0.27, "rev-vdW-DF2": 0.23, "optB88-vdW": 0.3, "HSE06-D3(BJ)": 0.27, "ωB97M-V": 0.26, "spread": "0.07 eV (26%)"}, "vibrations": "calculated", "log10_prefactor_per_second_at_250_C": 13.3}, "log10_rate_of_the_fastest_reaction_per_site_per_second": {"r²SCAN+rVV10": [4.4, 4.3, 4.3], "rev-vdW-DF2": [4.4, 4.3, 4.2], "optB88-vdW": [4.4, 4.3, 4.3], "HSE06-D3(BJ)": [4.4, 4.3, 4.3], "ωB97M-V": [4.4, 4.3, 4.2], "spread": [0.0, 0.0, 0.1]}}}, "inhibitor_on_the_clean_surfaces": {"W(110)": {"cell": "1.13 nm², 64 atoms before the gas, 3×3 k-points and 510 eV", "whole_molecule": {"held_by": "10 bonds between its C and the face's W and 1 bond between its N and the face's W", "shortest_distances_Å": {"its C to the face's W": 2.19, "its N to the face's W": 2.28}, "its_most_stretched_bond": "C–C, by 6%", "bader_charge_of_the_bound_molecule_e": -1.12, "binding_energy_eV": {"r²SCAN+rVV10": -3.68, "rev-vdW-DF2": -3.2, "optB88-vdW": -2.91, "spread": "0.77 eV (21%)"}, "vibrations": "calculated", "desorption": {"log10_prefactor_per_second_at_250_C": 19.5, "log10_rate_constant_per_second": {"r²SCAN+rVV10": [-24.6, -16.1, -10.4], "rev-vdW-DF2": [-18.8, -11.5, -6.5], "optB88-vdW": [-15.3, -8.7, -4.2], "spread": [9.3, 7.4, 6.2]}}}, "fastest_reaction_by_r²SCAN+rVV10_at_250_C": {"equation": "aniline → NHPh* + H*, by N–H scission", "doubts": ["Some of these results are doubtful; see the notes after them."], "sort": "scission of its N–H bond", "lengths_at_its_top_Å": {"N–H, parting": 1.38}, "bader_charge_of_the_gas's_atoms_at_its_end_e": -1.82, "barrier_eV": {"r²SCAN+rVV10": 0.92, "rev-vdW-DF2": 0.89, "optB88-vdW": 0.91, "spread": "0.03 eV (3%)"}, "reaction_energy_eV": {"r²SCAN+rVV10": -3.94, "rev-vdW-DF2": -3.4, "optB88-vdW": -3.14, "spread": "0.80 eV (20%)"}, "vibrations": "calculated", "log10_prefactor_per_second_at_250_C": 13.5, "notes_on_the_results": {"doubts": ["By r²SCAN+rVV10 at 250 °C its H could return within a second, so its rate holds only if that H is carried off.", "Its reaction energy is that of a lower form of the product, to which no way was calculated."]}}, "log10_rate_of_the_fastest_reaction_per_site_per_second": {"r²SCAN+rVV10": [4.4, 5.3, 5.3], "rev-vdW-DF2": [4.8, 5.3, 5.3], "optB88-vdW": [4.5, 5.3, 5.3], "spread": [0.4, 0.0, 0.0]}, "other_reactions": [{"equation": "aniline → C₆H₆N* + H*, by C–H scission", "r²SCAN+rVV10": {"reaction_energy_eV": -3.82}}]}, "SiO₂": {"cell": "1.45 nm², 101 atoms before the gas, 1×1 k-points and 540 eV", "whole_molecule": {"held_by": "1 hydrogen bond between its N and the face's H", "shortest_distances_Å": {"its N to the face's H": 1.73}, "bader_charge_of_the_bound_molecule_e": 0.11, "binding_energy_eV": {"r²SCAN+rVV10": -1.13, "rev-vdW-DF2": -1.03, "optB88-vdW": -1.3, "HSE06-D3(BJ)": -1.16, "ωB97M-V": -1.17, "spread": "0.27 eV (24%)"}, "vibrations": "calculated", "desorption": {"log10_prefactor_per_second_at_250_C": 17.4, "log10_rate_constant_per_second": {"r²SCAN+rVV10": [5.1, 7.5, 9.0], "rev-vdW-DF2": [6.3, 8.5, 9.9], "optB88-vdW": [3.1, 5.8, 7.7], "HSE06-D3(BJ)": [4.7, 7.2, 8.8], "ωB97M-V": [4.7, 7.1, 8.7], "spread": [3.2, 2.7, 2.2]}}}, "fastest_reaction_by_r²SCAN+rVV10_at_250_C": {"equation": "OH* + aniline → NHPh* + H₂O", "doubts": ["Some of these results are doubtful; see the notes after them."], "sort": "condensation of its N–H with the face's O–H group", "lengths_at_its_top_Å": {"N–H, parting": 1.34, "O–H, parting": 1.34, "Si–N, forming": 1.85, "H–O, forming": 1.18}, "barrier_eV": {"r²SCAN+rVV10": 1.66, "rev-vdW-DF2": 1.54, "optB88-vdW": 1.68, "HSE06-D3(BJ)": 1.67, "ωB97M-V": 1.8, "spread": "0.26 eV (16%)"}, "desorption_barrier_of_the_by_product_eV": {"r²SCAN+rVV10": 0.5, "rev-vdW-DF2": 0.38, "optB88-vdW": 0.46, "HSE06-D3(BJ)": 0.39, "ωB97M-V": 0.47, "spread": "0.12 eV (24%)"}, "vibrations": "calculated", "log10_prefactor_per_second_at_250_C": 11.8, "notes_on_the_results": {"doubts": ["An approximate top stands in for its transition state, so its rate is rough.", "Its top is a saddle that a separate search of ours found, and wasn't converged again here."]}}, "log10_rate_of_the_fastest_reaction_per_site_per_second": {"r²SCAN+rVV10": [-6.4, -4.9, -4.1], "rev-vdW-DF2": [-5.8, -4.7, -4.0], "optB88-vdW": [-6.5, -3.6, -3.0], "HSE06-D3(BJ)": [-6.5, -4.7, -4.0], "ωB97M-V": [-8.1, -5.9, -5.0], "spread": [2.3, 2.3, 2.0]}, "other_reactions": [{"equation": "aniline → NHPh* + H*, by N–H scission, opening one of the face's Si–O bonds", "r²SCAN+rVV10": {"reaction_energy_eV": -0.46}, "notes_on_the_results": {"doubts": ["At 250 °C its product mostly falls back."]}}]}}, "inhibitor_layers": {"W(110)": {"form": "a layer of C₆H₆N from aniline, held by N–W and C–W bonds (aniline → C₆H₆N* + ½ H₂)", "molecules_in_the_cell": 4, "molecules_per_nm2": 2.7, "height_Å": 3.5, "bonds_to_the_face": {"N–W": {"for_each_molecule": 2.0, "mean_Å": 2.21}, "C–W": {"for_each_molecule": 6.0, "mean_Å": 2.4}}, "share_of_the_face_hidden_from_above": 0.9, "widest_opening_from_above_Å": 1.9, "widest_opening_with_one_missing_Å": 4.2, "energy_of_adding_the_first_eV": {"r²SCAN+rVV10": -3.16, "rev-vdW-DF2": -2.84, "optB88-vdW": -2.62, "spread": "0.54 eV (17%)"}, "loss_by_H₂O": {"equation": "C₆H₆N* + H₂O → aniline + OH*", "doubts": ["Some of these results are doubtful; see the notes after them."], "note": "In r²SCAN+rVV10 its top is crossed far faster than this, and the rate is set by the escape of what leaves.", "vibrations": "calculated", "notes_on_the_results": {"doubts": ["The layer is crowded, in that its weakest molecule gains 1.6 eV less than a lone one in r²SCAN+rVV10. Any one molecule's loss can relieve that, so a fast loss may only thin the layer."]}}}, "SiO₂": {"form": "a layer of C₆H₆N from aniline, held by N–Si bonds, in place of some of the face's OH (aniline + OH* → C₆H₆N* + H₂O)", "molecules_in_the_cell": 5, "molecules_per_nm2": 3.4, "height_Å": 3.9, "bonds_to_the_face": {"N–Si": {"mean_Å": 1.7}}, "hydrogen_bonds": {"the face's O–H to its N": {"for_each_molecule": 0.2, "mean_Å": 1.78}, "its N–H to the face's O": {"for_each_molecule": 0.2, "mean_Å": 2.17}}, "share_of_the_face_hidden_from_above": 0.81, "widest_opening_from_above_Å": 3.2, "widest_opening_with_one_missing_Å": 4.3, "energy_of_adding_the_first_eV": {"r²SCAN+rVV10": 0.11, "rev-vdW-DF2": 0.12, "optB88-vdW": -0.07, "HSE06-D3(BJ)": -0.05, "ωB97M-V": 0.0, "spread": "0.19 eV (173%)"}, "notes_on_the_results": {"doubts": ["By r²SCAN+rVV10 this form wouldn't be taken up in 100 s at 100 Pa and then stay for a second, between 100 and 300 °C, so the layer may not form.", "At 200 °C, with the inhibitor at 100 Pa and what it gives off at 0.1 Pa, this layer's free energy is about 0.4 eV a cell above that of a layer of 1 molecule, by r²SCAN+rVV10 and a lone molecule's thermal terms. So it would fill only with more of the inhibitor, or less of that gas."]}}}, "precursor_on_a_full_layer": {"W(110)": {"cell": "1.48 nm², with 136 atoms in the slab and its layer, 2×2 k-points and a cutoff of 510 eV", "whole_molecule": {"held_by": "bonding of its Al to an inhibitor's N", "shortest_distances_Å": {"its Al to an inhibitor's N": 2.06}, "height_of_its_Al_above_the_undisturbed_layer's_highest_heavy_atom_Å": -0.4, "bader_charge_of_the_bound_molecule_e": 0.0, "binding_energy_eV": {"r²SCAN+rVV10": -1.42, "rev-vdW-DF2": -1.13, "optB88-vdW": -1.38, "spread": "0.29 eV (20%)"}, "vibrations": "estimated", "desorption": {"log10_prefactor_per_second_at_250_C": 20.3, "log10_rate_constant_per_second": {"r²SCAN+rVV10": [4.1, 7.2, 9.3], "rev-vdW-DF2": [7.5, 10.0, 11.6], "optB88-vdW": [4.6, 7.6, 9.6], "spread": [3.4, 2.8, 2.3]}}}, "fastest_reaction_by_r²SCAN+rVV10_at_250_C": {"equation": "[C₆H₅N]H* + AlEt₃ → [C₆H₅N]AlEt₂* + C₂H₆, where the inhibitor's group is in square brackets", "sort": "an attack at the inhibitor's own N–H", "lengths_at_its_top_Å": {"N–H, parting": 1.34, "Al–C, parting": 2.17, "H–C, forming": 1.52, "Al–N, forming": 1.95}, "barrier_eV": {"r²SCAN+rVV10": 1.12, "rev-vdW-DF2": 1.08, "optB88-vdW": 1.15, "spread": "0.07 eV (6%)"}, "top_eV": {"r²SCAN+rVV10": -0.3, "rev-vdW-DF2": -0.05, "optB88-vdW": -0.22, "spread": "0.25 eV (83%)"}, "reaction_energy_with_the_by_product_in_the_gas_eV": {"r²SCAN+rVV10": -1.33, "rev-vdW-DF2": -1.18, "optB88-vdW": -1.33, "spread": "0.15 eV (11%)"}, "desorption_barrier_of_the_by_product_eV": {"r²SCAN+rVV10": 0.4, "rev-vdW-DF2": 0.34, "optB88-vdW": 0.45, "spread": "0.11 eV (27%)"}, "vibrations": "estimated", "log10_prefactor_per_second_at_250_C": 12.5}, "log10_rate_of_the_fastest_reaction_per_site_per_second": {"r²SCAN+rVV10": [0.6, 0.1, -0.5], "rev-vdW-DF2": [-2.0, -2.3, -2.5], "optB88-vdW": [-0.1, -0.7, -1.1], "spread": [2.6, 2.4, 2.0]}, "other_reactions": [{"equation": "AlEt₃ → AlEt₂* + Et*", "doubts": ["Some of these results are doubtful; see the notes after them."], "r²SCAN+rVV10": {"top_eV": 0.91, "reaction_energy_eV": 0.17}, "notes_on_the_results": {"doubts": ["At 250 °C its product mostly falls back.", "Its saddle wasn't followed down to the reactants and the products."]}}, {"equation": "AlEt₃ → C₆H₁₄Al* + H*, by C–H scission", "doubts": ["Some of these results are doubtful; see the notes after them."], "r²SCAN+rVV10": {"top_eV": 0.22, "reaction_energy_eV": -0.96}, "notes_on_the_results": {"doubts": ["Its saddle wasn't followed down to the reactants and the products.", "The search moved inhibitors by up to 1.7 Å across the face, and the energies include that. No barrier to those moves was calculated, so the layer may block more than this shows."]}}]}, "SiO₂": "It wasn't calculated, since this layer isn't shown to stay at any of these temperatures, by any of the methods."}, "precursor_on_a_layer_with_one_molecule_missing": {"W(110)": {"cell": "1.48 nm², with 123 atoms in the slab and its layer, 2×2 k-points and a cutoff of 510 eV", "not_searched": ["No further reaction was searched, since in the learned potential the precursor reacts freely with the face itself."], "whole_molecule": {"held_by": "bonding of its Al to the face's W and bonding of its C to the face's W", "shortest_distances_Å": {"its Al to the face's W": 2.79}, "height_of_its_Al_above_the_undisturbed_layer's_highest_heavy_atom_Å": -0.1, "binding_energy_eV": {"r²SCAN+rVV10": -2.11, "rev-vdW-DF2": -1.71, "optB88-vdW": -1.74, "spread": "0.40 eV (19%)"}, "vibrations": "estimated", "desorption": {"log10_prefactor_per_second_at_250_C": 21.4, "log10_rate_constant_per_second": {"r²SCAN+rVV10": [-2.9, 1.7, 4.9], "rev-vdW-DF2": [1.8, 5.6, 8.1], "optB88-vdW": [1.5, 5.4, 7.9], "spread": [4.7, 3.9, 3.2]}}}, "fastest_reaction_by_r²SCAN+rVV10_at_250_C": {"equation": "AlEt₃ → AlEt₂* + Et*", "doubts": ["Some of these results are doubtful; see the notes after them."], "sort": "scission of its Al–Et bond", "lengths_at_its_top_Å": {"Al–C, parting": 2.41}, "barrier_eV": {"r²SCAN+rVV10": 0.37, "rev-vdW-DF2": 0.32, "optB88-vdW": 0.33, "spread": "0.05 eV (14%)"}, "top_eV": {"r²SCAN+rVV10": -1.74, "rev-vdW-DF2": -1.39, "optB88-vdW": -1.4, "spread": "0.35 eV (20%)"}, "reaction_energy_eV": {"r²SCAN+rVV10": -2.24, "rev-vdW-DF2": -1.87, "optB88-vdW": -1.86, "spread": "0.38 eV (17%)"}, "vibrations": "estimated", "log10_prefactor_per_second_at_250_C": 12.6, "notes_on_the_results": {"doubts": ["By r²SCAN+rVV10 at 250 °C its product mostly falls back, so its rate rests on the assumed further step, and would be higher if that is quicker, as when its parts move apart on the metal or one of them desorbs."]}}, "log10_rate_of_the_fastest_reaction_per_site_per_second": {"r²SCAN+rVV10": [2.1, 1.7, 0.8], "rev-vdW-DF2": [2.3, 0.7, -2.1], "optB88-vdW": [1.9, 0.6, -2.2], "spread": [0.4, 1.1, 3.0]}}, "SiO₂": "It wasn't calculated, since this layer isn't shown to stay at any of these temperatures, by any of the methods."}, "comparison": {"about": "These are calculated steps on ideal slabs, and no forecast of whether or where a film grows, even where the methods agree. A rule that we built on such steps called 22 of 50 published cases of selective deposition rightly (44%), where always saying “no selectivity” gets 25. What follows comes from the same states as the rates above. The precursor's uptake is how often an empty site gains it for at least a second. Where the bound molecule stays that long, every collision is assumed to count, less any that a calculated saddle before that state turns back. Otherwise it's the collisions times the chance of its likeliest reaction that leaves its central atom there. It has a range where a product can fall back or carry that atom off, or where the whole molecule, if it ignored its neighbours, would fill most sites but leaves within a second, as the further step that uses that state up takes a second or no time. Where r²SCAN+rVV10 has a by-product leave within that second, its calculated exit is the further step, and gives no range. By our own criterion the inhibitor stays where a lone molecule takes the layer's form within 100 s at 100 Pa, and then can't return to the gas within a second. A form that loses an H to a metal, or an acidic one to a bare metallic nitride's N or a metal's adsorbed O (whose hop to the metal is assumed), stays instead unless it's over 0.2 eV uphill in free energy, with that H adsorbed or gone as H₂ at 0.1 Pa, and always where we lack the H's energy. The layer is then taken to be complete, unless heat removes one of its molecules, or takes one over the top of a scission on a metal (other than a β hydrogen's), within a second, which may only thin it, and the precursor then has no rate. Nor has it where a form that wouldn't last crosses such a top, or loses one of two fragments other than H, sooner than it returns to the gas. Otherwise, where no form stays the surface is taken to be clean, though a few molecules may still break there, and where only another form does, whose layer wasn't calculated, the precursor has no rate. A layer is full by our own cut-off on what a further molecule gains, and a missing molecule's site is as it was before the inhibitor came. Further bonds, cross-links and reactions of a molecule's leftover ligands are left out, and only a few sorts of loss were searched. A form that has given off a by-product is assumed not to return, though on a hydroxylated oxide it might, by taking a neighbouring OH's proton.", "the_inhibitor's_fate": {"W(110)": {"note": "These leave out its decomposition, which has no calculated rate.", "r²SCAN+rVV10": ["stays unless it decomposes", "stays unless it decomposes", "stays unless it decomposes"], "rev-vdW-DF2": ["stays unless it decomposes", "stays unless it decomposes", "stays unless it decomposes"], "optB88-vdW": ["stays unless it decomposes", "stays unless it decomposes", "stays unless it decomposes"]}, "SiO₂": {"r²SCAN+rVV10": ["reacts too slowly to stay", "reacts too slowly to stay", "reacts too slowly to stay"], "rev-vdW-DF2": ["reacts too slowly to stay", "reacts too slowly to stay", "reacts too slowly to stay"], "optB88-vdW": ["reacts too slowly to stay", "reacts too slowly to stay", "reacts too slowly to stay"], "HSE06-D3(BJ)": ["reacts too slowly to stay", "reacts too slowly to stay", "reacts too slowly to stay"], "ωB97M-V": ["reacts too slowly to stay", "reacts too slowly to stay", "reacts too slowly to stay"]}}, "log10_of_the_precursor's_uptake_on_W(110)_over_that_on_SiO₂": {"without the inhibitor": {"r²SCAN+rVV10": [0.0, 0.0, 0.0], "rev-vdW-DF2": [0.0, 0.0, 0.1], "optB88-vdW": [0.0, 0.0, 0.0], "spread": [0.0, 0.0, 0.1]}}, "at_250_C": {"the inhibitor": "By r²SCAN+rVV10, on W(110) the inhibitor stays unless it decomposes, and on SiO₂ it reacts too slowly to stay. On W(110) no rate is given for the layer's loss by heat. On SiO₂ the inhibitor would react in about 10^4.9 s, so a longer dose or a slightly lower barrier would leave some of it. On SiO₂ the inhibitor's own barrier is rough, as its top is no saddle.", "without the inhibitor": "By r²SCAN+rVV10, on W(110) the precursor binds by 2.7 eV and stays, and is assumed to be taken up at every collision, which is an upper limit, as any barrier on its way in is left out. On SiO₂ the precursor is taken up by reacting (O–H* + AlEt₃ → O–AlEt₂* + C₂H₆), at about 10^4 s⁻¹. Its calculated uptake is within tenfold on the two by all 3 methods. It's over 1 s⁻¹ on both by all 3 methods."}}, "run_times": {"about": "Measured hours of all the calculations that this pair draws on, most of which other records share. A card is a GPU.", "programs": ["dft", "dft", "PET-MAD-S 1.6.0", "simple-dftd3 1.7"], "r²SCAN+rVV10": {"core_hours": 1340.77}, "rev-vdW-DF2": {"core_hours": 168.63}, "optB88-vdW": {"core_hours": 143.82}, "HSE06-D3(BJ)": {"core_hours": 10.71, "card_hours": 0.09}, "ωB97M-V": {"core_hours": 42.3, "card_hours": 0.17}, "searches, and other runs": {"core_hours": 443.75, "card_hours": 0.24}}}